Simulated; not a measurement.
{"formula": "BaZnSbF7", "space_group": "P2_1/c", "property": "electric field gradients and quadrupole couplings", "method": {"name": "r²SCAN", "program": "dft", "known_error": "In our tests on 74 crystals, 83 quadrupole couplings of various elements lay typically 10% from the measured ones, and within 25% four times in five, though small ones can be far off."}, "notes": ["The gradients are for atoms at rest. Vzz is the tensor's principal value of largest size. A coupling is the size of eQVzz/h, for the isotope's tabulated quadrupole moment Q (Stone, IAEA, INDC(NDS)-0833, 2021). A site's number counts its element's sites in the structure's order.", "Spin–orbit coupling is left out, which can move the gradients at and beside Sb. In our tests it moved some heavy elements' by next to nothing, and Bi's in Bi₂Se₃ by over half.", "The remaining notes are on the crystal's structure and ground state.", "The gap of a halide in r²SCAN is typically 25 to 35% too narrow, by our tests."], "caution": "The crystal's structure or ground state is in some doubt; see the notes after the results.", "values": {"sites": {"Ba": {"Vzz_1e21_V_per_m2": -12.2, "asymmetry": 0.32, "isotope": "137Ba", "quadrupole_coupling_size_MHz": 69.6, "highest_NQR_line_MHz": 35.4}, "Zn": {"Vzz_1e21_V_per_m2": -6.59, "asymmetry": 0.27, "isotope": "67Zn", "quadrupole_coupling_size_MHz": 19.4, "highest_NQR_line_MHz": 5.75}, "Sb": {"Vzz_1e21_V_per_m2": -22.5, "asymmetry": 0.24, "Vzz_axis": "at 33° to its shortest bond (to F)", "isotope": "121Sb", "quadrupole_coupling_size_MHz": 296, "highest_NQR_line_MHz": 87.7}, "F1": {"Vzz_1e21_V_per_m2": 4.29, "asymmetry": 0.64}, "F2": {"Vzz_1e21_V_per_m2": 7.33, "asymmetry": 0.25}, "F3": {"Vzz_1e21_V_per_m2": -5.35, "asymmetry": 0.6}, "F4": {"Vzz_1e21_V_per_m2": 4.57, "asymmetry": 0.2}, "F5": {"Vzz_1e21_V_per_m2": 9.4, "asymmetry": 0.4}, "F6": {"Vzz_1e21_V_per_m2": 11.3, "asymmetry": 0.16}, "F7": {"Vzz_1e21_V_per_m2": 8.79, "asymmetry": 0.36}}}, "structure": {"cell": {"a": 5.329, "b": 11.173, "c": 9.878, "beta": 94.02}, "sites": [["Ba", "4e", 0.2412, 0.1582, 0.0358], ["Zn", "4e", 0.1998, 0.6497, 0.7853], ["Sb", "4e", 0.2792, 0.5774, 0.1412], ["F", "4e", 0.0028, 0.6967, 0.2217], ["F", "4e", 0.1423, 0.5668, 0.6158], ["F", "4e", 0.1376, 0.1219, 0.6341], ["F", "4e", 0.3151, 0.7279, 0.9546], ["F", "4e", 0.3568, 0.0076, 0.3649], ["F", "4e", 0.345, 0.5305, 0.3369], ["F", "4e", 0.4836, 0.7736, 0.7098]], "relaxed_in": "r²SCAN", "starting_structure": "a calculated one from the Materials Project"}, "ground_state": {"method": "r²SCAN", "program": "dft", "energy_above_hull_meV_per_atom": 54, "magnetic_order": "none"}, "notes_on_the_results": {"notes": ["By Löwdin's projections, Sb's p orbital along the axis of Vzz holds 0.59 electrons, and the two across it 0.43 each on average. These counts move charge from anions to cations, so they compare only between sites with like neighbours, and to about 0.03 electron. In our tests an imbalance of under 0.2 electron followed the gradient poorly.", "The remaining notes are on the crystal's structure and ground state.", "The crystal's relaxation moved far from the starting structure."]}, "run_times": {"this_property": ["r²SCAN single point with electric field gradients (40 atoms, 72 k-points): 20 s on 16 vCPUs (AMD EPYC).", "r²SCAN single point (40 atoms, 72 k-points): 50 s on 16 vCPUs (Intel Xeon).", "Together these used 19 vCPU-minutes."]}}